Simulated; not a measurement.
{"reaction": "SiH2I2 + HF → SiHFI2 + H2", "what": "Exchange of H in diiodosilane with HF, in the gas", "about": "Each species is calculated as one uncharged molecule in vacuum, in its lowest form found, whatever its form in a real solid, liquid or vapour. Molecules are chosen to fill series, and some have never been made.", "series": ["Exchange of H in SiH2Z2 with HF, in the gas", "Exchange of H in SiH2I2 with a co-reactant, in the gas"], "method": {"program": "Our DFT code, in Gaussian basis sets, with all electrons and scalar relativity (X2C).", "structures": "Shapes, conformers and spins were searched with the learned potential OrbMol-v2. The lowest few of each spin were then relaxed in PBE0-D3(BJ), which also gave the harmonic vibrations. That used x2c-TZVPPall on C and H, and the energies' basis on other atoms.", "energies": "Single points on those structures, each with a search for lower electronic states, in x2c-TZVPPall (quadruple zeta from K on) with added diffuse functions, and with no counterpoise correction. Open shells are unrestricted, and so is a singlet where that lowers it. Each species has the spin that is lowest in ωB97M-V, which is the main method. ωB97M(2) is a double hybrid.", "CCSD(T)": "On restricted Hartree–Fock orbitals, in x2c-TZVPPall, plus MP2's change on going to x2c-QZVPPall with added diffuse functions. Hf to Hg instead have cc-pwCVTZ-PP and cc-pwCVQZ-PP, with core potentials. The valence is correlated, with any shells just under it, and the rest is frozen. It isn't extrapolated to a complete basis.", "ωB97M-V in PySCF": "A repeat in a second code, PySCF, on the same structures, in def2-TZVPPD, which has core potentials beyond Kr and otherwise no relativity.", "thermal_terms": "An ideal gas at 1 bar, of rigid rotors with PBE0-D3(BJ)'s unscaled harmonic vibrations. The entropy of modes under about 100 cm⁻¹ is damped by Grimme's formula. Only one conformer counts, so entropies and free energies of floppy molecules are rough. All the methods share these terms, and the spin–orbit shift.", "charges_and_bond_orders": "Intrinsic charges and spin populations come from our DFT code's own form of intrinsic atomic orbitals, and bond orders are Wiberg–Mayer indices in similar orbitals.", "spin_orbit_coupling": "Its shift is that of self-consistent two-component PBE0, in a triple-zeta basis with spin–orbit core potentials on heavy atoms. A light degenerate radical has its first-order lowering instead, and a free F, Cl or Br atom has its hydride's shift plus that lowering (an atom's from our DFT code's built-in PBE atom)."}, "check_against_measurements": "On 30 measured exchange enthalpies (nearly all the mean, per ligand, of replacing all of a centre's halides, methyls or hydrides with HF or water), ωB97M-V is off by a mean of 5 kJ/mol (11%), and passes the marks that were set beforehand. Its changes between like molecules are 19% off, and 58 of the 58 clear ones have the right sign. The other methods' mean errors are PBE0-D3(BJ) 15% on 32, r²SCAN-D4 10% on 32, ωB97M(2) 9.7%, CCSD(T) 7.6%. Cases that the two ωB97M functionals were probably fitted to don't count for those.", "check_of_the_search": "Of 139 random reactions that were searched again, with 2.5 times the effort and other random starts, 0 of 263 species and 2 of 32 saddles came out over 4 kJ/mol lower. The largest fall in a barrier was 41 kJ/mol (13%). The reaction enthalpies moved by a mean of 0.1 kJ/mol (0.04%). That leaves out 1 whose repeat hadn't ended.", "products_less_reactants": {"enthalpy_at_298_K_kJ_per_mol": {"ωB97M-V": -118.6, "PBE0-D3(BJ)": -107.6, "r²SCAN-D4": -125.1, "ωB97M(2)": -117.2, "CCSD(T)": -117.8, "ωB97M-V in PySCF": -118.9}, "agreement": "The 6 values agree on its sign. They span 18 kJ/mol, or 15% of ωB97M-V's.", "its_parts_kJ_per_mol": {"ωB97M-V electronic energy": -109.0, "spin–orbit shift": 0.0, "PBE0-D3(BJ) zero-point energy": -11.8, "heating to 298 K": 2.2}, "PBE0-D3(BJ)_entropy_at_298_K_J_per_mol_K": -18, "ωB97M-V_Gibbs_energy_at_1_bar_kJ_per_mol": {"298 K": -113, "500 K": -110, "700 K": -107}, "D3(BJ)_dispersion's_part_of_PBE0's_value_kJ_per_mol": -0.5}, "barrier": {"path": "One step, in the reactant's spin, in which one molecule of the co-reactant binds to the centre, and passes a hydrogen to the leaving ligand's donor atom. No other mechanism was searched, and one may be faster. Any complex of the two reactants isn't calculated here. Where a Lewis acid meets a base such as NH3 or H2O, the barrier from their complex can be higher by 100 kJ/mol or more.", "search": "It's the lowest found in 16 tries with the learned potential OrbMol-v2, refined in PBE0-D3(BJ). It was followed downhill to both sides in PBE0-D3(BJ) too.", "check_against_measurements": "This kind of step is unchecked, as the check had no such case. A check on 9 measured activation energies (of β-hydride elimination from alkyls of B, Al and Ga, and of the decay of SiH4, Si2H6 and GeH4) missed its marks, as only 5 gave a saddle in PBE0. With ωB97M-V added for such saddles, 9 of the same cases give one, and ωB97M-V is off by a mean of 10 kJ/mol (6.3%), and most on Si2H6, whose saddle lies under its products. Its changes between like molecules are 83% off, and too few are clear for a verdict.", "from_the_separate_reactants_to_the_saddle_without_tunnelling": {"enthalpy_at_298_K_kJ_per_mol": {"ωB97M-V": 128.4, "PBE0-D3(BJ)": 122.0, "r²SCAN-D4": 110.4, "ωB97M(2)": 135.7, "CCSD(T)": 140.6, "ωB97M-V in PySCF": 128.3}, "agreement": "The 6 values agree on its sign. They span 30 kJ/mol, or 24% of ωB97M-V's.", "its_parts_kJ_per_mol": {"ωB97M-V electronic energy": 135.4, "spin–orbit shift": -0.5, "PBE0-D3(BJ) zero-point energy": -2.1, "heating to 298 K": -4.3}, "PBE0-D3(BJ)_entropy_at_298_K_J_per_mol_K": -128, "ωB97M-V_Gibbs_energy_at_1_bar_kJ_per_mol": {"298 K": 167, "500 K": 194, "700 K": 221}, "D3(BJ)_dispersion's_part_of_PBE0's_value_kJ_per_mol": -5.3}, "saddle_in_PBE0-D3(BJ)": {"imaginary_wavenumber_cm⁻¹": 1131, "breaking": [{"bond": "F–H", "length_Å": 1.208, "order": 0.3}, {"bond": "Si–H", "length_Å": 1.668, "order": 0.44}], "forming": [{"bond": "H–H", "length_Å": 0.98, "order": 0.38}, {"bond": "Si–F", "length_Å": 1.907, "order": 0.3}], "moving_hydrogen's_intrinsic_charge_e": 0.32, "centre's_intrinsic_charge_e": 0.76, "atoms_Å": "Si 0.000 0.000 0.000; H 1.091 -1.177 -0.456; H 0.339 1.346 0.480; I -0.027 -1.213 2.177; I -2.199 -0.360 -0.943; F 0.779 0.484 -1.672; H 1.169 -0.564 -1.217"}}, "rates": {"method": "Transition-state theory for this one path, with no tunnelling or recrossing, for a free precursor molecule in 100 Pa of the co-reactant. It's capped where the step or its reverse would outrun the collisions of hard spheres 5 Å across. Where the two bind by over about 90 kJ/mol, most of the precursor can be held as their complex, and reacts more slowly than this. It's the forward rate alone, in the high-pressure limit, so a small molecule at a reactor's pressure can be far slower, and a surface far faster. The rates aren't checked against measurements, and an error of 10 kJ/mol changes one 8-fold at 300 °C. The methods share their entropies, whose error can be tenfold too, and isn't in the spread.", "200 °C": {"log10_of_the_rate_per_s": {"ωB97M-V": -11.0, "PBE0-D3(BJ)": -10.3, "r²SCAN-D4": -9.0, "ωB97M(2)": -11.8, "CCSD(T)": -12.3}, "spread_across_methods_in_powers_of_ten": 3.3, "in_ωB97M-V": {"set_by": "the saddle", "ΔH_kJ_per_mol": 128, "log10_of_the_prefactor_of_exp(−ΔH/RT)_per_s": 3.1}}, "300 °C": {"log10_of_the_rate_per_s": {"ωB97M-V": -8.5, "PBE0-D3(BJ)": -7.9, "r²SCAN-D4": -6.8, "ωB97M(2)": -9.1, "CCSD(T)": -9.6}, "spread_across_methods_in_powers_of_ten": 2.8, "in_ωB97M-V": {"set_by": "the saddle", "ΔH_kJ_per_mol": 127, "log10_of_the_prefactor_of_exp(−ΔH/RT)_per_s": 3.1}}, "400 °C": {"log10_of_the_rate_per_s": {"ωB97M-V": -6.7, "PBE0-D3(BJ)": -6.2, "r²SCAN-D4": -5.3, "ωB97M(2)": -7.3, "CCSD(T)": -7.6}, "spread_across_methods_in_powers_of_ten": 2.3, "in_ωB97M-V": {"set_by": "the saddle", "ΔH_kJ_per_mol": 127, "log10_of_the_prefactor_of_exp(−ΔH/RT)_per_s": 3.2}}}, "species": [{"species": "SiH2I2", "name": "diiodosilane", "formula": "H2I2Si", "spin": "singlet", "starts_relaxed": {"by the learned potential": 16, "by DFT, until clearly higher": 3}, "in_PBE0-D3(BJ)": {"bonds_to_the_centre": [{"ligand": "H", "count": 2, "distances_Å": {"Si–H": 1.477}, "bond_order": 0.91, "relaxed_force_constant_N_per_m": 291, "ligand's_intrinsic_charge_e": -0.1}, {"ligand": "I", "count": 2, "distances_Å": {"Si–I": 2.431}, "bond_order": 1.0, "relaxed_force_constant_N_per_m": 188, "ligand's_intrinsic_charge_e": -0.15}], "angles_degrees": {"H–Si–H": [112], "H–Si–I": [108], "I–Si–I": [112]}, "centre's_charge_e": {"intrinsic": 0.5, "Bader": 2.46}, "dipole_moment_D": 0.81, "highest_filled_level_eV": -7.76, "orbital_gap_eV": 6.26, "zero_point_energy_kJ_per_mol": 49.0, "entropy_at_298_K_J_per_mol_K": 326, "strongest_harmonic_infrared_bands_[cm⁻¹,km/mol]": [[402, 82], [789, 325], [922, 105], [2246, 54], [2265, 41]], "atoms_Å": "Si 0.000 0.000 0.000; H 1.064 -0.823 -0.610; H 0.408 1.413 0.136; I -0.463 -0.875 2.220; I -1.961 -0.096 -1.434"}}, {"species": "HF", "name": "hydrogen fluoride", "formula": "HF", "smiles": "F", "spin": "singlet"}, {"species": "SiHFI2", "name": "fluorodiiodosilane", "formula": "HFI2Si", "spin": "singlet", "starts_relaxed": {"by the learned potential": 16, "by DFT, until clearly higher": 3}, "in_PBE0-D3(BJ)": {"bonds_to_the_centre": [{"ligand": "H", "count": 1, "distances_Å": {"Si–H": 1.472}, "bond_order": 0.88, "relaxed_force_constant_N_per_m": 297, "ligand's_intrinsic_charge_e": -0.12}, {"ligand": "F", "count": 1, "distances_Å": {"Si–F": 1.588}, "bond_order": 0.64, "relaxed_force_constant_N_per_m": 535, "ligand's_intrinsic_charge_e": -0.55}, {"ligand": "I", "count": 2, "distances_Å": {"Si–I": 2.416}, "bond_order": 1.01, "relaxed_force_constant_N_per_m": 196, "ligand's_intrinsic_charge_e": -0.14}], "angles_degrees": {"F–Si–H": [108], "F–Si–I": [108], "H–Si–I": [110], "I–Si–I": [112]}, "centre's_charge_e": {"intrinsic": 0.95, "Bader": 2.66}, "dipole_moment_D": 0.93, "highest_filled_level_eV": -7.91, "orbital_gap_eV": 6.43, "zero_point_energy_kJ_per_mol": 35.7, "entropy_at_298_K_J_per_mol_K": 351, "strongest_harmonic_infrared_bands_[cm⁻¹,km/mol]": [[428, 135], [752, 241], [791, 50], [896, 140], [2276, 49]], "atoms_Å": "Si 0.000 0.000 0.000; H -0.749 -1.261 -0.121; F -1.030 1.204 -0.109; I 1.081 0.113 2.158; I 1.589 0.190 -1.811"}}, {"species": "H2", "name": "hydrogen", "formula": "H2", "smiles": "[H][H]", "spin": "singlet"}], "run_times": ["search over shapes, conformers and spins, with the learned potential OrbMol-v2, 4 runs (2 to 5 atoms): 10 to 18 s each on 4 vCPUs (AMD EPYC, Intel Xeon).", "PBE0-D3(BJ) relaxations and vibrations, in our DFT code, 4 runs (2 to 5 atoms): 3 to 197 s each on 4 vCPUs (AMD EPYC).", "single points in four functionals, with PBE0's charges and bond orders, in our DFT code, 5 runs (2 to 7 atoms): 9 to 64 s each on 4 vCPUs (AMD EPYC).", "PBE0 single points without and with spin–orbit coupling, in our DFT code, 5 runs (2 to 7 atoms): 3 to 7 s each on 4 vCPUs (AMD EPYC).", "CCSD(T) in a triple-zeta basis, and MP2 in a quadruple-zeta one, in our DFT code, 2 runs (5 atoms): 12 to 17 s each on 8 vCPUs (AMD EPYC).", "CCSD(T) in a triple-zeta basis, and MP2 in a quadruple-zeta one, in our DFT code, 2 runs (2 atoms): 3 s each on 4 vCPUs (AMD EPYC).", "search for the saddle point, with the learned potential OrbMol-v2 (7 atoms): 59 s on 4 vCPUs (AMD EPYC).", "PBE0-D3(BJ) saddle search and vibrations, in our DFT code (7 atoms): 466 s on 4 vCPUs (AMD EPYC).", "CCSD(T) in a triple-zeta basis, and MP2 in a quadruple-zeta one, in our DFT code (7 atoms): 25 s on 16 vCPUs (AMD EPYC)."]}